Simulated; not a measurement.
{"formula": "MgAl2(PO4)2(OH)2·8H2O", "space_group": "P-1", "property": "band gap", "method": {"name": "HSE06, without phonons or spin–orbit coupling, but for the values that name the coupling", "program": "dft"}, "notes": ["Coordinates of k are in the reciprocal axes of the conventional cell."], "values": {"band_gap_eV": 7.0, "gap_type": "indirect", "valence_top_at": "zone-boundary point k = (0, 0.5, −0.5)", "conduction_bottom_at": "Γ", "least_direct_gap_eV": 7.06, "least_direct_gap_at": "Γ", "band_gap_with_spin_orbit_eV": 7.0}, "structure": {"cell": {"a": 5.228, "b": 6.937, "c": 10.152, "alpha": 97.16, "beta": 101.46, "gamma": 110.82}, "sites": [["Mg", "1a", 0, 0, 0], ["Al", "1f", 0.5, 0, 0.5], ["Al", "1h", 0.5, 0.5, 0.5], ["H", "2i", 0.0949, 0.5768, 0.2648], ["H", "2i", 0.0795, 0.6538, 0.8177], ["H", "2i", 0.1679, 0.672, 0.5128], ["H", "2i", 0.1839, 0.393, 0.948], ["H", "2i", 0.3092, 0.9416, 0.2033], ["H", "2i", 0.3294, 0.4077, 0.1], ["H", "2i", 0.312, 0.4963, 0.7225], ["H", "2i", 0.392, 0.3049, 0.6753], ["H", "2i", 0.4653, 0.0056, 0.8796], ["P", "2i", 0.0141, 0.925, 0.6673], ["O", "2i", 0.0785, 0.5101, 0.8051], ["O", "2i", 0.0887, 0.9086, 0.8185], ["O", "2i", 0.1278, 0.2971, 0.4264], ["O", "2i", 0.1833, 0.9545, 0.351], ["O", "2i", 0.2529, 0.3149, 0.0101], ["O", "2i", 0.2918, 0.0462, 0.6295], ["O", "2i", 0.3303, 0.9446, 0.1098], ["O", "2i", 0.3552, 0.7087, 0.4967], ["O", "2i", 0.4568, 0.4612, 0.6854]], "relaxed_in": "r²SCAN", "starting_structure": "a measured one from the Crystallography Open Database"}, "ground_state": {"method": "r²SCAN", "program": "dft", "energy_above_hull_meV_per_atom": 0, "band_gap_eV": 5.79, "magnetic_order": "none"}, "notes_on_the_results": {"notes": ["Spin–orbit coupling doesn't change the gap in r²SCAN on this structure, and so is taken not to change HSE06's."], "on_the_method": {"known_error": "In our tests on 19 crystals other than halides to which it gave over 6 eV, HSE06 missed the measured gap, mostly an edge of absorption, by 0.65 eV on average, and was usually too narrow."}}, "run_times": {"this_property": ["HSE06 single point with band energies (41 atoms, 18 k-points, bands at 6 k-points): 29 s on 16 vCPUs (AMD EPYC).", "r²SCAN+SOC single point with band energies (41 atoms, 30 k-points, with a search for the band edges over many further k-points): 24 s on 16 vCPUs (AMD EPYC).", "Together these used 14 vCPU-minutes.", "Of these, the runs added for a study of the band edges with spin–orbit coupling (methods run: r²SCAN+SOC) used 6.4 vCPU-minutes.", "A calculation may also rest on runs that weren't added for it."]}}